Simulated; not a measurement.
{"formula": "CsTlHg2Cl6", "space_group": "C2/c", "property": "orbital make-up of the electronic states", "method": {"name": "r²SCAN+rVV10, with Löwdin's projections of the states", "program": "our DFT code", "known_error": "In our tests on 61 crystals, our DFT code and VASP agreed within 0.05 eV on a centre and 1 point on a share nine times in ten, but another choice of orbitals often changes a share by 10 to 60% of itself, and typically moves a centre by 0.1 eV, or by 0.3 for an early metal's d and 0.7 for a metal's p."}, "notes": ["Our DFT code projects the states on free atoms' orbitals, made orthogonal by Löwdin's method, and our own script averages over energy, so counts and shares are approximate.", "A shell's centre is the mean energy of the middle 80% of its filled states, over all its element's atoms, and its marks are the means around their 10% and 90% points. Its count includes its share of the bonds, so a formally empty shell has one too.", "Energies are from the valence-band top, and states are counted down to −17 eV. A shell may have gaps between its marks, so its centre is a mean and needn't be a level. Weight in a distant band can pull a mark far out, and the centre too.", "The shares of the highest filled and the lowest empty state are means over any states that are degenerate with them. Those within 0.3 eV can differ, since a flatter band nearby can outweigh that state.", "The empty d shell of Cs isn't projected on, so the other atoms' shares take in part of that weight.", "These states are calculated without spin–orbit coupling, which would split Cs 5p, Hg 5d and Tl 6p.", "The remaining notes are on the crystal's structure and ground state.", "Without spin–orbit coupling, the gap in r²SCAN+rVV10 of a halide of Tl or Pb is typically about 10% too narrow."], "caution": "Some of these results are doubtful; see the notes after them.", "values": {"filled_shells": {"Cs 5p": {"electrons_per_atom": 6.0, "centre_eV": -6.58, "lower_mark_eV": -6.9, "upper_mark_eV": -5.9}, "Tl 6s": {"electrons_per_atom": 1.9, "centre_eV": -3.12, "lower_mark_eV": -4.8, "upper_mark_eV": -0.1}, "Tl 6p": {"electrons_per_atom": 0.8, "centre_eV": null, "lower_mark_eV": null, "upper_mark_eV": -1.3}, "Hg 5d": {"electrons_per_atom": 9.9, "centre_eV": -5.75, "lower_mark_eV": -6.5, "upper_mark_eV": -4.2}, "Cl 3p": {"electrons_per_atom": 5.6, "centre_eV": -1.9, "lower_mark_eV": -4.3, "upper_mark_eV": -0.8}}, "shares_within_0.3_eV_of_the_valence_band_top_percent": {"Cl 3p": 71, "Tl 6s": 25, "Hg 5d": 2, "the rest": 1}, "shares_within_0.3_eV_of_the_conduction_band_bottom_percent": {"Cl 3p": 31, "Tl 6p": 4, "Hg 5d": 3, "Tl 6s": 1, "the rest": 61}, "shares_of_the_highest_filled_state_percent": {"Cl 3p": 74, "Tl 6s": 24, "Hg 5d": 1, "the rest": 1}, "shares_of_the_lowest_empty_state_percent": {"Cl 3p": 27, "Hg 5d": 3, "Tl 6s": 2, "Tl 6p": 2, "the rest": 66}}, "structure": {"cell": {"a": 15.084, "b": 11.717, "c": 7.288, "beta": 102.33}, "sites": [["Cs", "4e", 0, 0.1818, 0.25], ["Tl", "4e", 0, 0.5416, 0.25], ["Hg", "8f", 0.24, 0.4052, 0.1822], ["Cl", "8f", 0.1342, 0.0211, 0.6046], ["Cl", "8f", 0.1355, 0.2867, -0.0217], ["Cl", "8f", 0.1505, 0.3945, 0.5076]], "relaxed_in": "r²SCAN+rVV10", "starting_structure": "a calculated one from the Alexandria database"}, "ground_state": {"method": "r²SCAN+rVV10", "program": "our DFT code", "energy_above_hull_meV_per_atom": 67, "magnetic_order": "none"}, "notes_on_the_results": {"notes": ["Part of Tl 6p lies far down, among the s bands, which pull its lower mark down to −14.3 eV, and can pull its centre too, which comes out at −4.80 eV, so neither is given as a value.", "The highest energy at which Cs 5p holds most of the states is −6.36 eV, with no empty range between that and the next filled states.", "The rest of the states lies in shells that aren't named, such as most elements' outer s, or in no orbital, as between the atoms. At the conduction-band bottom it is so large that the named shells are a poor description. Most metals' empty p shells aren't projected on, so their neighbours' counts and shares take in part of that weight.", "The remaining notes are on the crystal's structure and ground state.", "The crystal's relaxation moved far from the starting structure."]}, "run_times": {"this_property": ["Our DFT code, r²SCAN+rVV10 single point with density of states (20 atoms, 36 k-points, 288-point k-mesh for the density of states): 64 s on 16 vCPUs (Intel Xeon)."]}}